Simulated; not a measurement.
{"formula": "YAuOTe", "space_group": "Cmme", "property": "band gap", "method": {"name": "HSE06, without phonons or spin–orbit coupling, but for the values that name the coupling", "program": "dft", "known_error": "In our tests on 27 semiconductors to which it gave under 1 eV, HSE06 missed the measured gap by 0.2 eV on average."}, "notes": ["HSE06's band edges were sought on its k-mesh, at points where the ground state's bands lie at or near their edges, and where its own levels pointed to a narrower gap. So a place that symmetry doesn't fix is usually taken from those bands, and is only rough.", "The change that spin–orbit coupling makes to the gap is from HSE06 made self-consistent with it.", "In our tests on 16 gaps under 4 eV, HSE06 with the coupling was 0.2 eV narrower than measured on average, and it can be 1 eV narrower in an ionic crystal.", "Coordinates of k are in the reciprocal axes of the conventional cell."], "structure": {"cell": {"a": 5.683, "b": 5.715, "c": 10.326}, "sites": [["Y", "4g", 0, 0.25, 0.3975], ["Au", "4e", 0.25, 0.25, 0], ["O", "4b", 0.25, 0, 0.5], ["Te", "4g", 0, 0.25, 0.779]], "relaxed_in": "r²SCAN", "starting_structure": "a calculated one from the Open Quantum Materials Database"}, "values": {"band_gap_eV": 0.9, "gap_type": "indirect", "valence_top_at": "zone-boundary point k = (0, 0, 0.5)", "conduction_bottom_at": "near k = (0.84, 0, 0)", "least_direct_gap_eV": 1.25, "least_direct_gap_at": "near k = (0.86, 0, 0)", "band_gap_with_spin_orbit_eV": 0.7, "least_direct_gap_with_spin_orbit_eV": 1.04}, "ground_state": {"method": "r²SCAN", "program": "dft", "energy_above_hull_meV_per_atom": 80, "band_gap_eV": 0.51, "band_gap_with_spin_orbit_eV": 0.37, "magnetic_order": "none"}, "run_times": {"this_property": ["HSE06 single point with band energies, 2 runs (8 atoms): 12 s (32 k-points, bands at 2 k-points) and 25 s (147 k-points, bands at 5 k-points) on 16 vCPUs (AMD EPYC).", "HSE06+SOC single point with band energies (8 atoms, 32 k-points, bands at 2 k-points): 57 s on 16 vCPUs (AMD EPYC).", "Together these used 25 vCPU-minutes."]}}